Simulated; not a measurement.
{"formula": "CdSbS2Cl", "space_group": "Pnma", "property": "point defect", "of": {"defect": "Sb on Cd's site"}, "method": {"name": "r²SCAN supercell at one k-point, searched from several starting structures in PBEsol, corrected for its size, and set against HSE06's band edges", "program": "VASP 6.6.1, with our DFT code for the band edges and the permittivity, and pydefect 0.10.1 for the correction"}, "notes": ["Charges from +3 to +1 were calculated, in a supercell of 60 atoms whose images lie 9.7 Å apart. There, at one mean-value k-point, away from Γ, VASP relaxed eleven defect structures with PBEsol, and then, with r²SCAN, the best at each charge that the defect held. A relaxation stops, often at its first step in the second functional, once it is predicted to gain under 4 meV more in the first or 8 meV in the second, and that gain is counted. One that runs out of steps may have up to 50 meV left. The size correction (after Kumagai and Oba) uses a static permittivity of 14 to 63 by axis.", "The remaining notes are on the crystal's structure and ground state.", "The gap in r²SCAN is typically 20 to 30% too narrow, by our tests."], "caution": "Some of these results are doubtful; see the notes after them.", "structure": {"cell": {"a": 9.689, "b": 3.923, "c": 12.589}, "sites": [["Cd", "4c", -0.0029, 0.25, 0.2321], ["Sb", "4c", 0.316, 0.25, 0.9654], ["S", "4c", 0.0516, 0.25, 0.6104], ["S", "4c", 0.2392, 0.25, 0.3324], ["Cl", "4c", 0.431, 0.25, 0.6084]], "relaxed_in": "r²SCAN", "starting_structure": "a measured one from the Crystallography Open Database"}, "values": {"host_band_gap_eV": 2.41, "stable_charges": [3, 1], "further_charges_may_be_stable": true, "transition_levels": [{"charges": "+3/+1", "above_valence_band_eV": 0.43, "below_conduction_band_eV": 1.98}], "formation_energy_with_fermi_level_at_valence_band_top_eV": {"+3": -1.87, "+2": -1.39, "+1": -1.01}, "formation_energy_with_fermi_level_in_mid_gap_eV": 0.19, "growth_for_these_energies": {"favours_the_defect": "most", "chemical_potentials_from_elements_at_0_K_eV": {"Sb": 0.0, "Cd": -1.22}, "in_equilibrium_with": ["elemental Sb", "solid CdCl₂ from the Materials Project", "solid Sb₄S₅Cl₂ from the Materials Project"]}, "opposite_growth": {"chemical_potentials_from_elements_at_0_K_eV": {"Sb": -0.81, "Cd": -1.62}, "in_equilibrium_with": ["elemental S", "solid CdCl₂ from the Materials Project", "solid CdS from the Materials Project"], "adds_to_formation_energy_eV": 0.41}, "capture_of_a_carrier": {"charge_before": 3, "captures": "electron", "zero_phonon_line_eV": 1.93, "relaxation_energy_eV": 0.49, "mean_phonon_energy_meV": 33, "huang_rhys_factor": 14.5, "classical_barrier_to_nonradiative_capture_eV": 1.07, "emission_peak_if_radiative_eV": 1.44, "emission_width_at_300_K_eV": 0.4}}, "ground_state": {"method": "r²SCAN", "program": "our DFT code", "energy_above_hull_meV_per_atom": 0, "magnetic_order": "none"}, "notes_on_the_results": {"notes": ["Aligned by the mean electrostatic potential, HSE06's valence-band top lies 0.32 eV below r²SCAN's, and its conduction-band bottom 0.15 eV above r²SCAN's, whose gap is 1.94 eV with the supercell's settings. These values leave out spin–orbit coupling, which narrows the ground state's gap by 0.06 eV. Unless it is said below, a deep level stays put while those edges move, so its depth changes by that edge's shift.", "The level (+3/+1) takes more than one electron at once, but there the charge +2 lies 0.05 eV higher, so near that a negative U isn't shown.", "At a charge of +3, it has 4 S at 2.48 to 2.57 Å and 2 Cl at 2.49 Å, where Cd had 2 Cl at 2.60 Å and 4 S at 2.63 to 2.83 Å. At a charge of +1, it has 4 S at 2.61 to 2.85 Å and 2 Cl at 2.65 Å, where Cd had 2 Cl at 2.60 Å and 4 S at 2.63 to 2.83 Å.", "At a charge of +3 the defect can capture an electron from the conduction-band bottom, which frees 1.93 eV. The atoms then move, by 3.5 amu^½ Å in mass-weighted distance, and give 0.49 eV to phonons, so the emission peaks at 1.44 eV. Of that relaxation, 0.12 eV is the correction for the cell's size, mostly for the ions' polarisation beyond it. The motion and its forces are only those within the cell. By the forces that set off that motion, the phonons' mean energy is 33 meV, and so the Huang–Rhys factor is 15. That makes the band 0.30 eV wide at half its height in the cold, and 0.40 eV at 300 K. The two states' parabolas cross 1.1 eV up, which is the classical barrier to capture without light. Any error in HSE06's gap passes into these energies. This capture is at the level (+3/+2), 0.48 eV above the valence-band top and 1.93 eV below the conduction-band bottom. That isn't among the levels above, since the state at a charge of +2 misses being stable by 0.05 eV where it comes nearest. In that state, with one unpaired electron and 64% of the atoms' spin on four S and one Sb, it has 4 S at 2.55 to 2.71 Å and 2 Cl at 2.59 Å, where Cd had 2 Cl at 2.60 Å and 4 S at 2.63 to 2.83 Å. Stiff modes rule the phonons' mean energy, so the Huang–Rhys factor is a lower bound. In our tests in GaN, this method's emission peaks were 0.15 to 0.9 eV too low.", "No run was made at a negative charge, since the search stops where PBEsol shows no level of the defect's own for more electrons, so such a state isn't ruled out. No search was made for a distortion that traps its electron on the host's atoms, and one so light is taken to stay free.", "No charge more negative than +1 was calculated. The defect may rearrange again to take more carriers, so which of those are stable isn't known.", "These numbers aren't settled, and are only for information. With the Fermi level at the valence-band top, the formation energy came out at 1.39 eV at a charge of 0. Counted from the valence-band top, the runs put the level (+1/0) at 2.40 eV.", "Cl₂ is taken as no richer than at 1000 K and 1 bar, and all else is at 0 K. With the Fermi level less than 1.01 eV above the valence-band top its energy is below zero, so it would form until it had pushed the Fermi level back.", "Only the nearest neighbours are listed, so longer bonds may be left out. HSE06 often makes so wide a gap too narrow, by a few tenths of an eV or, in the widest, by over 2 eV, so levels may lie further from one edge or both than is given, and one just inside the true gap may be missed. The edges' error also passes into the formation energies of charged states, and of those with a shallow or localised carrier."], "on_the_method": {"known_error": "This sort of defect wasn't checked systematically, but donors' levels deeper than 0.1 eV were 0.4 eV from measured ones on average, and anion vacancies' 0.6 eV; formation energies were 0.5 eV off for Schottky and Frenkel pairs, nearly all in halides, and a like calculation of neutral oxygen vacancies was 0.8 eV off."}}, "run_times": {"this_property": ["Our DFT code, r²SCAN single point, 2 runs (20 atoms): 15 s (20 k-points) and 27 s (84 k-points) on 4 vCPUs (AMD EPYC).", "Our DFT code, HSE06 single point with band energies (20 atoms, 24 k-points, bands at 3 k-points): 2.1 min on 32 vCPUs (AMD EPYC).", "Our DFT code, r²SCAN single point with band energies (20 atoms, 48 k-points, bands at 4 k-points): 20 s on 4 vCPUs (AMD EPYC).", "Our DFT code, r²SCAN DFPT Γ-point phonons, permittivity and Born charges with their ground state (20 atoms, 40 k-points, further k-points of its own for the field's response): 2.2 min on 16 vCPUs (AMD EPYC).", "pydefect, finite-size charge corrections, 16 runs: 2 to 3 s each on 4 vCPUs (AMD EPYC), summing to 37 s.", "Its runs, timed or not, include those on the perfect crystal, and any on an element, but not those behind its hull of competing phases."]}}